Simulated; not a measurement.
{"formula": "Li5AlO4", "space_group": "Pbca", "property": "band gap", "method": {"name": "HSE06, without phonons or spin–orbit coupling, but for the values that name the coupling", "program": "dft"}, "notes": ["Coordinates of k are in the reciprocal axes of the conventional cell."], "values": {"band_gap_eV": 6.63, "gap_type": "indirect, but nearly direct", "valence_top_at": "zone-boundary point k = (0, 0, 0.5)", "conduction_bottom_at": "Γ", "least_direct_gap_eV": 6.65, "least_direct_gap_at": "Γ", "band_gap_with_spin_orbit_eV": 6.63}, "structure": {"cell": {"a": 8.909, "b": 9.066, "c": 9.032}, "sites": [["Li", "8c", 0.0992, 0.1445, 0.1269], ["Li", "8c", 0.1026, 0.6589, 0.8816], ["Li", "8c", 0.1315, 0.621, 0.1466], ["Li", "8c", 0.1384, 0.1018, 0.3856], ["Li", "8c", 0.1669, 0.6196, 0.6058], ["Al", "8c", 0.1162, 0.123, 0.8559], ["O", "8c", 0.0005, 0.2425, 0.9632], ["O", "8c", 0.0061, 0.5104, 0.7474], ["O", "8c", 0.2321, 0.243, 0.7519], ["O", "8c", 0.2387, 0.038, 0.9855]], "relaxed_in": "r²SCAN", "starting_structure": "a calculated one from the Materials Project"}, "ground_state": {"method": "r²SCAN", "program": "dft", "energy_above_hull_meV_per_atom": 0, "band_gap_eV": 5.62, "magnetic_order": "none"}, "notes_on_the_results": {"notes": ["Spin–orbit coupling doesn't change the gap in r²SCAN on this structure, and so is taken not to change HSE06's."], "on_the_method": {"known_error": "In our tests on 19 crystals other than halides to which it gave over 6 eV, HSE06 missed the measured gap, mostly an edge of absorption, by 0.65 eV on average, and was usually too narrow."}}, "run_times": {"this_property": ["HSE06 single point with band energies (80 atoms, 8 k-points, bands at 4 k-points): 26 s on 32 vCPUs (AMD EPYC).", "r²SCAN+SOC single point with band energies (80 atoms, 3×3×3 k-mesh, with a search for the band edges over many further k-points): 42 s on 16 vCPUs (AMD EPYC).", "Together these used 25 vCPU-minutes.", "Of these, the runs added for a study of the band edges with spin–orbit coupling (methods run: r²SCAN+SOC) used 11 vCPU-minutes.", "A calculation may also rest on runs that weren't added for it."]}}